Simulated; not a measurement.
{"formula": "CrO3", "space_group": "Amm2", "property": "spin–orbit splittings at the band edges", "method": {"name": "r²SCAN with spin–orbit coupling", "program": "dft", "known_error": "In our tests on 11 semiconductors with no atom heavier than tellurium, r²SCAN's split-off energies were typically 5% under the measured ones (in Carrier and Wei, arXiv:cond-mat/0403409), while its gaps are usually too narrow, and its spin splittings have had only one test against measurement (Sakano et al., arXiv:1205.3005)."}, "notes": ["The bands, and so the gap, were made self-consistent with spin–orbit coupling, with no atom moved.", "Coordinates of k are in the reciprocal axes of the conventional cell.", "The remaining notes are on the crystal's structure and ground state.", "The gap in r²SCAN+rVV10 is typically 20 to 30% too narrow, by our tests."], "values": {"r²SCAN_gap_without_the_coupling_eV": 1.69, "r²SCAN_gap_with_the_coupling_eV": 1.69, "valence_top_at": "near k = (0.19, 1, 0)", "conduction_bottom_at": "near k = (0.5, 0.01, 0)", "valence_spin_splitting_meV": 8, "conduction_spin_splitting_meV": 2, "conduction_spin_splitting_coefficient_α_eV_Å": 0.17}, "measured": ["Measured on CrO3 (Ama2): optical gap 2.0 eV.", "Measured on CrO3 (Ama2): optical gap 2.0 eV (crystalline)."], "structure": {"cell": {"a": 3.04, "b": 7.381, "c": 5.146}, "sites": [["Cr", "2a", 0, 0, 0], ["O", "2b", 0.5, 0, 0.172], ["O", "4d", 0, 0.1695, 0.8173]], "relaxed_in": "r²SCAN+rVV10", "starting_structure": "a calculated one from the Alexandria database"}, "ground_state": {"method": "r²SCAN+rVV10", "program": "dft", "energy_above_hull_meV_per_atom": 101, "magnetic_order": "none"}, "notes_on_the_results": {"notes": ["Without the coupling, neither edge is a threefold level that lies clear of the other bands, so no split-off energy is given.", "Spins at the valence edge: the band's two branches lie 8.0 meV apart. The edge is a valley away from the k-points at which time reversal makes them meet, so it has no linear coefficient.", "Spins at the conduction edge: the band's two branches lie 2.4 meV apart. The edge lies 0.011 Å⁻¹ from the zone-boundary point k = (0.5, 0, 0), where time reversal makes them meet, and under 1 meV lower than the band there. Near that point they part by 2αk, with a linear coefficient α of 0.17 eV Å along [1 0 0] and next to nothing across it. The edge's offset is partly in a direction with less splitting, and parts the levels only as 0.007 Å⁻¹ would at the largest α. The spins keep mostly to one axis, along [0 1 0]. Their component along it makes up 100% of their squared length, with each direction of k weighted by its splitting squared. Rashba's pattern makes up 53% of the spins' squared length, with the same weights.", "The remaining notes are on the crystal's structure and ground state.", "Another structure of this formula, one from the Materials Project in space group Ama2, lies 59 meV per atom below the crystal."]}, "run_times": {"this_property": ["r²SCAN single point, 2 runs (4 atoms): 9 s (150 k-points) and 12 s (588 k-points) on 4 vCPUs (Intel Xeon).", "r²SCAN single point with band energies, 2 runs (4 atoms, 150 k-points): 9 s (bands at 32 k-points) and 13 s (bands at 167 k-points) on 4 vCPUs (Intel Xeon).", "r²SCAN+SOC single point with band energies (4 atoms, 150 k-points, with a search for the band edges over many further k-points): 31 s on 4 vCPUs (Intel Xeon).", "Together these used 4.9 vCPU-minutes."]}}